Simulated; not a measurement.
{"formula": "V5W2Fe", "space_group": "I4/mmm", "property": "magnetocrystalline anisotropy and orbital moments", "method": {"name": "r²SCAN with spin–orbit coupling, in the projected form, by second variation, summed by tetrahedra, without the spins' canting", "program": "dft", "known_error": "On 20 ferromagnetic metals in our tests, given their measured structures and orders, it had the measured easy direction for 16 and the anisotropy constant within a factor of two for 10, but another order can reverse its sign. r²SCAN has no unique form for spins that can tilt. On 60 random magnets with small cells, in the DFT code but with smearing, older PAW data and coarser k-meshes, the spin–orbit part in its multicollinear form, which we trust less, differed from the projected form's by a median of 21%, and had the other sign for 6."}, "notes": ["With so heavy an element, second variation can be a third off a self-consistent result.", "The anisotropy is for 0 K, and includes the dipolar energy. We haven't tested the orbital moments against measurements.", "The remaining notes are on the crystal's structure and ground state.", "r²SCAN puts the magnetic metals Cr, Fe and Co too low in energy beside many of their compounds, so one that has been made can seem unstable, most of all where that element is among its competing phases.", "r²SCAN can give a metal moments that are too large, or that the real one lacks, and can choose the wrong order."], "structure": {"cell": {"a": 4.271, "c": 12.04}, "sites": [["V", "2a", 0, 0, 0], ["V", "8g", 0, 0.5, 0.1224], ["W", "4e", 0, 0, 0.2478], ["Fe", "2b", 0, 0, 0.5]], "relaxed_in": "r²SCAN", "starting_structure": "a calculated one from the Alexandria database"}, "values": {"anisotropy_constant_MJ_per_m3": -2.2, "anisotropy_energy_meV_per_magnetic_atom": -0.25, "easy_plane_at_right_angles_to": "c", "direction_is_clear_of_the_k_point_error": true, "orbital_moments_μB": {"spins along c": {"V1": -0.019, "V2": -0.041, "W": -0.005, "Fe": 0.045}, "spins along a": {"V1": -0.022, "V2": -0.046, "W": -0.004, "Fe": 0.054}}}, "ground_state": {"method": "r²SCAN", "program": "dft", "energy_above_hull_meV_per_atom": 37, "magnetic_order": "antiferromagnetic", "kind_of_order_is_decided_in_this_method": false}, "notes_on_the_results": {"notes": ["In the calculated order, spins are opposed in all of the Fe–V2 pairs at 2.59 Å and in all of the V1–V2 pairs at 2.59 Å. An element's sites are numbered as they come in the structure. The real crystal's pattern can be another.", "Spin–orbit coupling is added to the collinear state by second variation. In r²SCAN the spin moments within atomic spheres are V1 ±1.02, V2 ±0.75, Fe ±2.09 μB. The magnetic atoms are taken to be those of V1, V2 and Fe.", "The spins lie in the plane at right angles to c. Along c they cost 0.251 meV per magnetic atom more, so K = −2.20 MJ/m³, to within about 0.11 from the k-points and how they are summed.", "In meV per magnetic atom, the energy along a less that along c is made of −0.228 from spin–orbit coupling in second variation with smearing, −0.019 from removing the smearing and −0.005 from the dipolar fields between the atoms (without a sample's shape). Half the change in each element's spin–orbit energy is V −0.042, W −0.206, Fe −0.004. That splits what two elements cause together equally between them, and would add up to the first part if second order were exact.", "Orbital moments are means over a site's atoms, projected on orthogonalised (Löwdin) atomic orbitals, in second variation, and positive where parallel to the atom's spin.", "The dipolar part is summed over the spin density of the run without spin–orbit coupling. It leaves out each atom's field on itself, taking an atom to be all the points that lie nearest to it. With touching spheres as the atoms, it would be −0.004 meV per magnetic atom, in place of −0.005.", "In its projected form, r²SCAN sees the spin density only along the direction that is being tested, so a tilt of the spins away from that direction has no exchange field. Symmetry lets the spins cant when they lie along some of these directions. The projected form leaves out the energy of that canting, which can exceed the whole anisotropy, and reverse its sign.", "The finest k-mesh has 6,561 points. The directions' energies are summed on it by tetrahedra, which have no smearing but converge more slowly with the k-mesh. The density, the spin and orbital moments and the elements' shares have a Gaussian smearing of 0.1 eV. The PAW data and the cutoff, of 561 eV, are the defaults of the DFT code."]}, "run_times": {"this_property": ["r²SCAN single point (16 atoms, 243 k-points, spin-polarised): 24 s on 4 vCPUs (Intel Xeon).", "NumPy and SciPy, dipolar sum over the spin density: 5 s on 4 vCPUs (Intel Xeon).", "r²SCAN single point with force-theorem magnetic anisotropy, continued from the converged state, 2 runs (16 atoms, 243 k-points, spin-polarised): 6.5 min (1,944-point k-mesh for the non-self-consistent bands) and 13 min (6,561-point k-mesh for the non-self-consistent bands) on 4 vCPUs (Intel Xeon).", "Together these used 80 vCPU-minutes."]}}